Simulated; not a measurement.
{"formula": "Cr3B7O13F", "space_group": "F-43c", "property": "a calculation that gave no result", "of": {"calculation": "magnetocrystalline anisotropy", "settings": {"functional": "r2SCAN", "self-consistent": false}}, "method": {"name": "magnetocrystalline anisotropy, for the crystal as relaxed in r²SCAN+U (U = 1 eV on Cr)", "program": "dft"}, "notes": ["The remaining notes are on the crystal's structure and ground state.", "In our tests on oxides, the gap in r²SCAN with a U missed measured ones by 0.5 eV on average, and was about as often too wide as too narrow.", "r²SCAN+U can choose the wrong magnetic order, or give one to a crystal that really has none."], "caution": "The crystal's structure or ground state is in some doubt; see the notes after the results.", "structure": {"cell": {"a": 12.074}, "sites": [["Cr", "24c", 0, 0.25, 0.25], ["B", "24d", 0.25, 0, 0], ["B", "32e", 0.0801, 0.0801, 0.0801], ["O", "8a", 0, 0, 0], ["O", "96h", 0.0188, 0.0969, 0.1799], ["F", "8b", 0.25, 0.25, 0.25]], "relaxed_in": "r²SCAN+U (U = 1 eV on Cr)", "starting_structure": "a calculated one from the Alexandria database"}, "ground_state": {"method": "r²SCAN+U", "program": "dft", "energy_above_hull_meV_per_atom": 7, "magnetic_order": "antiferromagnetic", "kind_of_order_is_decided_in_this_method": false}, "notes_on_the_results": {"notes": ["The anisotropy is not settled, since the spins' response to spin–orbit coupling comes out unstable. An unstable response may be the method's fault, or the calculated collinear order may be no minimum.", "The remaining notes are on the crystal's structure and ground state.", "The lowest calculated mixture of competing phases rests on the fitted energy of Cr, with which that metal's compounds are usually off by 0.1 eV for each of its atoms, and seldom by over 0.3. Alloys and other metal-rich compounds of Cr are left out in r²SCAN+U, and one of them might lower the mixture.", "The magnetic order is undecided, since the lowest states are too close to rank with confidence.", "The gap depends on the order: in r²SCAN+U and on the same k-points, another state, with a net moment of 4.0 μB per formula unit, has a gap that is 0.36 eV narrower."]}, "run_times": {"this_calculation": ["r²SCAN single point with force-theorem magnetic anisotropy, stopped by an error, 3 runs (48 atoms, 3×3×3 k-mesh, spin-polarised): 72 s to 1.9 min each on 16 vCPUs (AMD EPYC), summing to 4.6 min."]}}